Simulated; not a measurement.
{"formula": "Mg2Ir3Sn2", "space_group": "R-3m", "property": "electric field gradients and quadrupole couplings", "method": {"name": "r²SCAN", "program": "dft", "known_error": "These runs use's own PAW data, which differ from the ground state's."}, "notes": ["The gradients are for atoms at rest. Vzz is the tensor's principal value of largest size. A coupling is the size of eQVzz/h, for the isotope's tabulated quadrupole moment Q (Stone, IAEA, INDC(NDS)-0833, 2021). A site's number counts its element's sites in the structure's order.", "Spin–orbit coupling is left out, which can move the gradients at and beside Ir and Sn. In our tests it moved some heavy elements' by next to nothing, and Bi's in Bi₂Se₃ by over half."], "caution": "Some of these results are doubtful; see the notes after them.", "structure": {"cell": {"a": 4.511, "c": 21.096}, "sites": [["Mg", "6c", 0, 0, 0.1317], ["Ir", "3a", 0, 0, 0], ["Ir", "6c", 0, 0, 0.2606], ["Sn", "6c", 0, 0, 0.3913]], "relaxed_in": "r²SCAN", "starting_structure": "a calculated one from the Alexandria database"}, "values": {"sites": {"Mg": {"Vzz_1e21_V_per_m2": -1.78, "asymmetry": 0.0, "isotope": "25Mg", "quadrupole_coupling_size_MHz": 8.56, "highest_NQR_line_MHz": 2.57}, "Ir1": {"Vzz_1e21_V_per_m2": 1.43, "asymmetry": 0.0, "Vzz_axis": "along c (towards a neighbouring Mg)", "isotope": "191Ir", "quadrupole_coupling_size_MHz": 28.2, "highest_NQR_line_MHz": 14.1}, "Ir2": {"Vzz_1e21_V_per_m2": 2.21, "asymmetry": 0.0, "Vzz_axis": "along c (along its bonds to Mg and Sn)", "isotope": "191Ir", "quadrupole_coupling_size_MHz": 43.6, "highest_NQR_line_MHz": 21.8}, "Sn": {"Vzz_1e21_V_per_m2": 16.0, "asymmetry": 0.0}}}, "ground_state": {"method": "r²SCAN", "program": "dft", "energy_above_hull_meV_per_atom": 47, "magnetic_order": "none"}, "notes_on_the_results": {"notes": ["At Ir1, a coarser mesh of k-points changes the gradient by 20%.", "At Ir2, a coarser mesh of k-points changes the gradient by 15%.", "By Löwdin's projections in the DFT code, Ir1's d orbitals hold 8.31 electrons, and dxy + dx²−y² − (dxz + dyz)/2 − dz² is −0.15, with z along the axis of Vzz; Ir2's d orbitals hold 8.42 electrons, and dxy + dx²−y² − (dxz + dyz)/2 − dz² is −0.12, with z along the axis of Vzz. These counts move charge from anions to cations, so they compare only between sites with like neighbours, and to about 0.03 electron. A positive imbalance makes Vzz more positive, but uneven p orbitals, which aren't counted, often outweigh it.", "The gradient at Ir1 and Ir2 is less sure than the known error says.", "At Mg and Sn, a coarser mesh of k-points may change the gradient by up to a quarter, or by 0.04 × 10²¹ V/m² where it is small."]}, "run_times": {"this_property": ["r²SCAN single point with electric field gradients (7 atoms, 4,000 k-points): 71 s on 4 vCPUs (Intel Xeon).", "r²SCAN single point with electric field gradients on a coarser k-mesh as a check (7 atoms, 1,568 k-points): 55 s on 4 vCPUs (Intel Xeon).", "r²SCAN single point (7 atoms, 864 k-points): 18 s on 4 vCPUs (AMD EPYC).", "Together these used 9.6 vCPU-minutes."]}}